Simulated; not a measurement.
{"formula": "MgPtO3", "space_group": "Cmcm", "property": "Bader charges", "method": {"name": "r²SCAN, with Bader's analysis of the density", "program": "our DFT code", "known_error": "In our tests on over 100 crystals, our DFT code's and VASP's mean charges of an element differed by 0.01 e in the median, and by about 0.3 e at most, in perchlorates, where our DFT code's match a calculation with all the electrons."}, "notes": ["A Bader charge is not an oxidation state: in a salt it's usually smaller, and in an alloy it also counts how the atoms share the space.", "Our own script averages the atoms' charges, and gives any maximum of the density on a bond between two like atoms of a non-metal or metalloid to those atoms.", "The values leave out spin–orbit coupling.", "The remaining notes are on the crystal's structure and ground state.", "In our tests on compounds of Rh, Ir, Pd, Pt or Au with oxygen or a halogen, the gap in r²SCAN was typically 30 to 50% narrower than HSE06's, which may itself be too wide."], "structure": {"cell": {"a": 3.026, "b": 9.502, "c": 7.05}, "sites": [["Mg", "4c", 0, 0.2593, 0.25], ["Pt", "4a", 0, 0, 0], ["O", "4c", 0, 0.901, 0.25], ["O", "8f", 0, 0.3626, 0.5524]], "relaxed_in": "r²SCAN", "starting_structure": "a guess, made by putting other elements into another crystal's structure, and relaxing or resizing it with learned potentials"}, "values": {"mean_charges_e": {"Mg": 1.78, "Pt": 1.55, "O": -1.11}, "mean_basin_volumes_Å3": {"Mg": 4.9, "Pt": 12.5, "O": 11.1}}, "ground_state": {"method": "r²SCAN", "program": "our DFT code", "energy_above_hull_meV_per_atom": 80, "magnetic_order": "none"}, "notes_on_the_results": {"notes": ["The remaining notes are on the crystal's structure and ground state.", "Another structure of this formula, one from OQMD in space group R3c, lies 59 meV per atom below the crystal."]}, "run_times": {"this_property": ["Our DFT code, r²SCAN single point with Bader charges (10 atoms, 384 k-points): 13 s on 4 vCPUs (AMD EPYC)."]}}